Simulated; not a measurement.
{"formula": "Sr5(AsO4)3Cl", "space_group": "P6_3/m", "property": "effective masses", "method": {"name": "r²SCAN without spin–orbit coupling or phonons, as the bare bands' conductivity masses, averaged over each edge's carriers at 300 K", "program": "The DFT code and BoltzTraP2 26.3.1", "known_error": "We have no test on bands as narrow as its holes', whose masses depend strongly on the functional, and whose real carriers often hop as small polarons, while in our tests the electrons' masses of 12 semiconductors were 8% off HSE06's."}, "notes": ["A carrier's mass is the harmonic mean over directions.", "The distance to the next band is the least at one k-point, among the states within 0.1 eV of the edge.", "The remaining notes are on the crystal's structure and ground state.", "The gap in r²SCAN is typically 20 to 30% too narrow, by our tests."], "values": {"electron_mass_mₑ": 0.46, "electron_masses_by_direction_mₑ": {"in the ab plane": 0.44, "along c": 0.51}, "electron_density_of_states_mass_mₑ": 0.46, "effective_density_of_conduction_states_at_300_K_per_cm3": 7.7e+18, "conduction_bottom_at": "Γ", "distance_to_the_next_conduction_band_eV": 1.46, "hole_mass_mₑ": 6.3, "hole_masses_by_direction_mₑ": {"in the ab plane": 6.2, "along c": 6.8}, "hole_density_of_states_mass_mₑ": 9.3, "effective_density_of_valence_states_at_300_K_per_cm3": 7.2e+20, "valence_top_at": "M", "distance_to_the_next_valence_band_eV": 0.0}, "structure": {"cell": {"a": 10.23, "c": 7.267}, "sites": [["Sr", "4f", "1/3", "2/3", 0.0023], ["Sr", "6h", 0.2519, 0.0001, 0.25], ["As", "6h", 0.4078, 0.3745, 0.25], ["O", "6h", 0.1554, 0.6658, 0.25], ["O", "6h", 0.5285, 0.1279, 0.25], ["O", "12i", 0.0948, 0.3552, 0.5638], ["Cl", "2b", 0, 0, 0]], "relaxed_in": "r²SCAN", "starting_structure": "a calculated one from the Materials Project"}, "ground_state": {"method": "r²SCAN", "program": "dft", "energy_above_hull_meV_per_atom": 0, "magnetic_order": "none"}, "notes_on_the_results": {"notes": ["The interpolation failed our checks on a uniform k-mesh of 96 points, so these masses are from one of 288, with any finer points near the band edges."]}, "run_times": {"this_property": ["r²SCAN single point with band energies, 10 runs (42 atoms, 36 k-points): from 18 s (bands at 16 k-points) to 2.1 min (bands at 231 k-points) on 16 vCPUs (AMD EPYC), summing to 12 min.", "BoltzTraP2, band interpolation and Boltzmann transport, 2 runs (42 atoms, 16 bands): 6 s (118 irreducible k-points) and 8 s (657 irreducible k-points) on 4 vCPUs (AMD EPYC).", "Together these used 3.2 vCPU-hours."]}}